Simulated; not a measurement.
{"formula": "Fe3Pt4Zn", "space_group": "Pmmm", "property": "electric field gradients and quadrupole couplings", "method": {"name": "r²SCAN", "program": "dft", "known_error": "These runs use the DFT code's usual PAW data, as the ground state did."}, "notes": ["The gradients are for atoms at rest. Vzz is the tensor's principal value of largest size. A coupling is the size of eQVzz/h, for the isotope's tabulated quadrupole moment Q (Stone, IAEA, INDC(NDS)-0833, 2021). A site's number counts its element's sites in the structure's order.", "Spin–orbit coupling is left out, which can move the gradients at and beside Pt. In our tests it moved some heavy elements' by next to nothing, and Bi's in Bi₂Se₃ by over half.", "The gradients are those of the magnetic state, whose order, uneven filling of the orbitals or slight distortion can give a site a gradient or an asymmetry that the structure's symmetry forbids. Where it makes a site's atoms differ, the largest is given. An NQR line leaves out the hyperfine field of that order, which would split it.", "The remaining notes are on the crystal's structure and ground state.", "r²SCAN puts the magnetic metals Cr, Fe and Co too low in energy beside many of their compounds, so one that has been made can seem unstable, most of all where that element is among its competing phases.", "r²SCAN can give a metal moments that are too large, or that the real one lacks, and can choose the wrong order."], "caution": "Some of these results are doubtful; see the notes after them.", "structure": {"cell": {"a": 3.581, "b": 3.959, "c": 7.917}, "sites": [["Fe", "1a", 0, 0, 0], ["Fe", "2r", 0, 0.5, 0.25], ["Pt", "1f", 0.5, 0.5, 0], ["Pt", "1h", 0.5, 0.5, 0.5], ["Pt", "2s", 0.5, 0, 0.247], ["Zn", "1c", 0, 0, 0.5]], "relaxed_in": "r²SCAN", "starting_structure": "a calculated one from the Alexandria database"}, "values": {"sites": {"Fe1": {"Vzz_1e21_V_per_m2": -0.43, "asymmetry": 0.2}, "Fe2": {"Vzz_1e21_V_per_m2": 0.9, "asymmetry": 0.09}, "Pt1": {"Vzz_1e21_V_per_m2": 4.15, "asymmetry": 0.47, "Vzz_axis": "along a"}, "Pt2": {"Vzz_1e21_V_per_m2": 8.59, "asymmetry": 0.78, "Vzz_axis": "along a"}, "Pt3": {"Vzz_1e21_V_per_m2": 6.79, "asymmetry": 0.86, "Vzz_axis": "along a"}, "Zn": {"Vzz_1e21_V_per_m2": -1.1, "asymmetry": 0.31, "isotope": "67Zn", "quadrupole_coupling_size_MHz": 3.26, "highest_NQR_line_MHz": 0.959}}}, "ground_state": {"method": "r²SCAN", "program": "dft", "energy_above_hull_meV_per_atom": 35, "magnetic_order": "antiferromagnetic"}, "notes_on_the_results": {"notes": ["By Löwdin's projections in the DFT code, Pt1's d orbitals hold 9.06 electrons, and dxy + dx²−y² − (dxz + dyz)/2 − dz² is −0.06, with z along the axis of Vzz; Pt2's d orbitals hold 9.17 electrons, and dxy + dx²−y² − (dxz + dyz)/2 − dz² is −0.07, with z along the axis of Vzz; Pt3's d orbitals hold 9.11 electrons, and dxy + dx²−y² − (dxz + dyz)/2 − dz² is −0.06, with z along the axis of Vzz. These counts move charge from anions to cations, so they compare only between sites with like neighbours, and to about 0.03 electron. A positive imbalance makes Vzz more positive, but uneven p orbitals, which aren't counted, often outweigh it.", "The gradient at Pt1, Pt2 and Pt3 is what is left of large parts that cancel.", "At Fe1, Fe2 and Zn, a coarser mesh of k-points may change the gradient by up to a quarter, or by 0.04 × 10²¹ V/m² where it is small.", "We haven't compared a gradient at Pt1, Pt2 and Pt3 with measurement, so the known error doesn't cover it.", "Where the asymmetry is near 1, Vzz's sign and axis say little.", "The remaining notes are on the crystal's structure and ground state.", "Against the structure on which the magnetic orders were first compared, the lowest one's relaxation strains the crystal by up to 1.8% and shifts atoms by up to 0.05 Å."]}, "run_times": {"this_property": ["r²SCAN single point with electric field gradients (16 atoms, 768 k-points, spin-polarised): 1.8 min on 16 vCPUs (Intel Xeon).", "r²SCAN single point with electric field gradients on a coarser k-mesh as a check (16 atoms, 400 k-points, spin-polarised): 90 s on 16 vCPUs (Intel Xeon).", "r²SCAN single point (16 atoms, 400 k-points, spin-polarised): 51 s on 16 vCPUs (AMD EPYC).", "Together these used 66 vCPU-minutes."]}}